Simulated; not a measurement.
{"formula": "Cs2Rb3Br3F2", "space_group": "I4/mmm", "property": "electric field gradients and quadrupole couplings", "method": {"name": "r²SCAN+rVV10", "program": "dft", "known_error": "In our tests on 74 crystals, 83 quadrupole couplings of various elements lay typically 10% from the measured ones, and within 25% four times in five, though small ones can be far off."}, "notes": ["The gradients are for atoms at rest. Vzz is the tensor's principal value of largest size. A coupling is the size of eQVzz/h, for the isotope's tabulated quadrupole moment Q (Stone, IAEA, INDC(NDS)-0833, 2021). A site's number counts its element's sites in the structure's order.", "The remaining notes are on the crystal's structure and ground state.", "The gap of a halide in r²SCAN+rVV10 is typically 25 to 35% too narrow, by our tests."], "structure": {"cell": {"a": 5.189, "c": 27.71}, "sites": [["Cs", "4d", 0, 0.5, 0.25], ["Rb", "2a", 0, 0, 0], ["Rb", "4e", 0, 0, 0.3807], ["Br", "2b", 0, 0, 0.5], ["Br", "4e", 0, 0, 0.1296], ["F", "4e", 0, 0, 0.2882]], "relaxed_in": "r²SCAN+rVV10", "starting_structure": "a calculated one from the Alexandria database"}, "values": {"sites": {"Cs": {"Vzz_1e21_V_per_m2": 8.51, "asymmetry": 0.0, "isotope": "133Cs", "quadrupole_coupling_size_MHz": 0.706, "highest_NQR_line_MHz": 0.151}, "Rb1": {"Vzz_1e21_V_per_m2": -1.24, "asymmetry": 0.0, "isotope": "87Rb", "quadrupole_coupling_size_MHz": 4.01, "highest_NQR_line_MHz": 2.0}, "Rb2": {"Vzz_1e21_V_per_m2": -8.11, "asymmetry": 0.0, "isotope": "87Rb", "quadrupole_coupling_size_MHz": 26.2, "highest_NQR_line_MHz": 13.1}, "Br1": {"Vzz_1e21_V_per_m2": -4.46, "asymmetry": 0.0, "Vzz_axis": "along c (towards a neighbouring Rb)", "isotope": "79Br", "quadrupole_coupling_size_MHz": 33.3, "highest_NQR_line_MHz": 16.7}, "Br2": {"Vzz_1e21_V_per_m2": 0.56, "asymmetry": 0.0, "Vzz_axis": "along c (towards a neighbouring Rb)", "isotope": "79Br", "quadrupole_coupling_size_MHz": 4.15, "highest_NQR_line_MHz": 2.07}, "F": {"Vzz_1e21_V_per_m2": 0.029, "asymmetry": 0.0}}}, "ground_state": {"method": "r²SCAN+rVV10", "program": "dft", "energy_above_hull_meV_per_atom": 83, "magnetic_order": "none"}, "notes_on_the_results": {"notes": ["By Löwdin's projections, Br1's p orbital along the axis of Vzz holds 1.93 electrons, and the two across it 1.93 each on average; Br2's p orbital along the axis of Vzz holds 1.89 electrons, and the two across it 1.91 each on average. These counts move charge from anions to cations, so they compare only between sites with like neighbours, and to about 0.03 electron. In our tests an imbalance of under 0.2 electron followed the gradient poorly."]}, "run_times": {"this_property": ["r²SCAN+rVV10 single point with electric field gradients (10 atoms, 100 k-points): 8 s on 4 vCPUs (AMD EPYC).", "r²SCAN+rVV10 single point (10 atoms, 100 k-points): 11 s on 4 vCPUs (AMD EPYC).", "Together these used 76 vCPU-seconds."]}}